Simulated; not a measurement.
{"formula": "Ni8Ir", "space_group": "I4/mmm", "property": "phonon spectrum", "method": {"name": "harmonic phonons by finite displacements in r²SCAN", "program": "The DFT code for the forces and phonopy 4.13 for the interpolation, with our own scripts for the force constants and sums", "known_error": "In our tests on crystals that r²SCAN makes magnetic metals, the highest optical frequency at Γ, without any longitudinal shift, was typically 4% from the measured one and at worst 19% (12 crystals), but it gave a stable ferromagnet (hcp Co) a large imaginary mode in two programs."}, "notes": ["The force constants are from frozen waves at 8 distinct wavevectors, on a superlattice that is at least 14 Å across.", "The k-mesh stands for a supercell 45 Å across, and not the 48 or more that we aim at in a metal, to keep within our limits on one calculation's memory and time.", "The electrons are smeared by 0.15 eV, which weakens any anomaly that comes from the Fermi surface.", "The sums over the modes are given whether or not the crystal survives to each temperature, and leave out anharmonicity, thermal expansion, the electrons' part and the spins' part.", "The k-points can move a metal's low modes far: in our tests a denser mesh raised one by half in one metal, and made a large imaginary one real in another.", "The spectrum is that of this magnetic state, and weak moments that the real metal lacks could hide an instability.", "An instability that the Fermi surface causes between the calculated wavevectors could be missed, as could a weak one to a uniform strain.", "The Debye temperature is that of a Debye spectrum with the same mean frequency, and can lie far from the usual one, which rests on the sound waves.", "The dispersion's lines are in the reciprocal axes of the conventional cell, and run from Γ up to the wave that doubles the primitive cell. A point with * is interpolated, which is least sure for the lowest branches, and can make a real mode imaginary.", "Wavevectors q are in the reciprocal axes of the conventional cell. After ≡ comes the shortest equivalent one.", "The values leave out spin–orbit coupling.", "The remaining notes are on the crystal's structure and ground state.", "The magnetic orders were compared without spin–orbit coupling, which is strong on Ir, and can change which is lowest.", "r²SCAN can give a metal moments that are too large, or that the real one lacks, and can choose the wrong order."], "caution": "Some of these results are doubtful; see the notes after them.", "structure": {"cell": {"a": 7.481, "c": 3.551}, "sites": [["Ni", "8h", 0.3318, 0.3318, 0], ["Ni", "8i", 0.3359, 0, 0], ["Ir", "2a", 0, 0, 0]], "relaxed_in": "r²SCAN", "starting_structure": "a calculated one from the Alexandria database"}, "values": {"has_imaginary_modes": false, "highest_frequency_cm-1": 290, "optical_frequencies_at_gamma_cm-1": [142, 142, 145, 168, 182, 186, 187, 187, 192, 192, 196, 197, 210, 224, 235, 235, 247, 252, 252, 252, 252, 261, 263, 285], "frequencies_at_zone_boundary_cm-1": {"q = (1/2, 1/2, 0)": [91, 92, 118, 118, 130, 167, 168, 169, 177, 184, 188, 201, 208, 211, 215, 220, 221, 226, 226, 238, 247, 255, 259, 264, 265, 270, 287], "q = (0, 0, 1) ≡ (1, 0, 0)": [91, 91, 111, 118, 134, 144, 168, 168, 181, 181, 208, 212, 212, 213, 217, 220, 220, 232, 236, 236, 239, 246, 254, 258, 258, 279, 283], "q = (1/2, 0, 1/2)": [105, 107, 124, 147, 151, 155, 156, 158, 165, 166, 186, 187, 188, 194, 210, 210, 211, 229, 229, 248, 249, 254, 264, 267, 272, 280, 290]}, "dispersion_cm-1": {"(ζ, 0, 0)": {"ζ = 0": [0, 0, 0, 142, 142, 145, 168, 182, 186, 187, 187, 192, 192, 196, 197, 210, 224, 235, 235, 247, 252, 252, 252, 252, 261, 263, 285], "ζ = 1/2*": [57, 80, 114, 133, 139, 147, 159, 171, 179, 183, 187, 208, 210, 212, 214, 218, 226, 230, 230, 235, 240, 250, 253, 266, 267, 268, 285], "ζ = 1": [91, 91, 111, 118, 134, 144, 168, 168, 181, 181, 208, 212, 212, 213, 217, 220, 220, 232, 236, 236, 239, 246, 254, 258, 258, 279, 283]}, "(ζ, ζ, 0)": {"ζ = 0": [0, 0, 0, 142, 142, 145, 168, 182, 186, 187, 187, 192, 192, 196, 197, 210, 224, 235, 235, 247, 252, 252, 252, 252, 261, 263, 285], "ζ = 1/4*": [56, 56, 85, 136, 138, 147, 169, 172, 177, 192, 193, 200, 201, 203, 210, 217, 220, 226, 237, 239, 245, 253, 256, 259, 264, 267, 286], "ζ = 1/2": [91, 92, 118, 118, 130, 167, 168, 169, 177, 184, 188, 201, 208, 211, 215, 220, 221, 226, 226, 238, 247, 255, 259, 264, 265, 270, 287]}, "(0, 0, ζ)": {"ζ = 0": [0, 0, 0, 142, 142, 145, 168, 182, 186, 187, 187, 192, 192, 196, 197, 210, 224, 235, 235, 247, 252, 252, 252, 252, 261, 263, 285], "ζ = 1/2*": [105, 105, 118, 143, 152, 152, 153, 157, 159, 159, 179, 179, 184, 193, 215, 221, 221, 227, 231, 242, 242, 261, 262, 270, 274, 274, 290], "ζ = 1": [91, 91, 111, 118, 134, 144, 168, 168, 181, 181, 208, 212, 212, 213, 217, 220, 220, 232, 236, 236, 239, 246, 254, 258, 258, 279, 283]}}, "density_of_states": {"bin_width_cm-1": 20, "percent_of_modes": [0, 0, 0, 1, 3, 5, 4, 9, 11, 13, 14, 11, 10, 14, 4]}, "mean_frequency_cm-1": 199, "mean_frequency_by_element_cm-1": {"Ni": 207, "Ir": 137}, "debye_temperature_of_the_mean_frequency_K": 382, "widest_gap_cm-1": 0, "zero_point_energy_meV_per_atom": 37.1, "vibrational_free_energy_meV_per_atom": {"50 K": 37, "100 K": 35, "200 K": 21, "298 K": -4, "600 K": -120, "1000 K": -334}, "vibrational_entropy_J_per_K_mol_atoms": {"50 K": 1.4, "100 K": 7.2, "200 K": 19.3, "298 K": 28.1, "600 K": 44.8, "1000 K": 57.4}, "isochoric_heat_capacity_J_per_K_mol_atoms": {"50 K": 4.0, "100 K": 13.3, "200 K": 20.9, "298 K": 23.0, "600 K": 24.4, "1000 K": 24.8}, "isochoric_specific_heat_at_298_K_J_per_g_K": 0.313, "mean_on_site_force_constant_N_per_m": {"Ni": 157, "Ir": 245}, "rms_displacement_along_one_axis_at_298_K_Å": {"Ni": 0.065, "Ir": 0.056}, "rms_displacement_along_one_axis_at_0_K_Å": {"Ni": 0.039, "Ir": 0.027}, "rms_displacement_by_axis_at_298_K_Å": {"Ni": {"c": 0.065, "perpendicular to c": 0.065}, "Ir": {"c": 0.055, "perpendicular to c": 0.057}}}, "ground_state": {"method": "r²SCAN", "program": "dft", "energy_above_hull_meV_per_atom": 10, "magnetic_order": "ferromagnetic"}, "notes_on_the_results": {"notes": ["Those differ slightly, which adds to the error of any difference between the runs, and can by itself fail a check.", "The zone's boundary is listed only where a wave doubles the cell. The softest mode there has 57% of its kinetic energy on Ir and 43% on Ni, and moves the atoms mostly along c. Ir moves furthest.", "The spectrum has no gap wider than 6 cm⁻¹.", "The forces are those of its calculated ferromagnetic order at 0 K."]}, "run_times": {"this_property": ["r²SCAN single point (9 atoms, 648 k-points, spin-polarised): 41 s on 4 vCPUs (Intel Xeon).", "r²SCAN single point, 38 runs (spin-polarised): from 40 s (9 atoms, 648 k-points) to 23 min (54 atoms, 108 k-points) on 16 vCPUs, summing to 2.8 h.", "r²SCAN single point, 6 runs (54 atoms, 108 k-points, spin-polarised): 98 min to 2.2 h each on 16 vCPUs, summing to 12 h.", "phonopy, phonon spectrum and thermal properties from given force constants (9 atoms): 3 s on 4 vCPUs (AMD EPYC).", "phonopy, phonon density of states from given force constants (9 atoms): 3 s on 4 vCPUs (AMD EPYC).", "phonopy, phonon dispersion from given force constants (9 atoms): 2 s on 4 vCPUs (AMD EPYC).", "Together these used 231 vCPU-hours."]}}